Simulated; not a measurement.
{"material": "amorphous Al₄₉Si₃₃B₁₈ oxynitride with 39% N", "family": "silicate glasses and oxynitrides", "design": {"base": "Al", "second": "Si", "second_percent": 33, "third": "B", "third_percent": 18, "fourth": null, "fourth_percent": 0, "nitrogen": 39}, "nominal_atomic_percent": {"Al": 20.47, "B": 7.52, "N": 22.7, "O": 35.51, "Si": 13.79}, "method": "One cell of this glass, which learned potentials quenched from the melt and DFT then relaxed. One cell's values scatter about the glass's. Springs kept the hot anions from pairing. So fast a quench leaves more disorder than a real glass has, and the composition may really crystallise or unmix. VASP then calculated the cells in r²SCAN+rVV10 at one k-point, without spin. A cell counts as relaxed if no force is over 0.15 eV/Å. A learned potential proposes how the ions follow a strain or a field, and directions in which it slides are pinned. That can leave one cell's modulus a fifth too high. The moduli are Voigt's averages, an upper bound. Neighbours are counted within 1.32 times the cation's usual distance to its three nearest anions, and their means are over the cations. The mean bond length averages each kind of bond's median. The formation energy is from the elements' crystals and molecules, whose runs had their own cutoff and k-meshes, with no correction. The electrons' responses are plain r²SCAN's. The spectrum is of independent electrons on a finer mesh, with the empty bands raised by HSE06's shift. Tauc's line is fitted where α is 30,000 to 200,000 per cm, and no gap is given where it ends well below the cells' lowest transitions. The index is at 633 nm, from ε∞ in a finite field, with that spectrum's dispersion.", "check_against_measurements": {"summary": "Against measurements on dense films and bulk glasses of oxides and oxynitrides, this method's mean error, and its root-mean-square error in a change, were: density 1% low and 5% (45 cases); Young's modulus 18% low and 21% (29 cases); index 1% high and 3% (34 cases); dielectric constant κ 3% low and 37% (76 cases); Tauc gap 13% low and 23% (31 cases, and 1 with no value). Over amorphous materials of all sorts, they were 1% high and 2% for 50 bond lengths, and 1% high and 13% for 53 coordination numbers. No formation energy or thermal conductivity was compared.", "properties": {"density": {"bar": "met", "least_change_taken_as_resolved": "12%"}, "Young's modulus": {"bar": "missed, with an error in a change of 21% (23% among films), against a bar of 11% and 64% for predicting no change", "least_change_taken_as_resolved": "26%"}, "refractive index": {"bar": "missed, with an error in a change of 4.1% among films, against a bar of 3.5% and 19% for predicting no change", "least_change_taken_as_resolved": "7%"}, "dielectric constant κ": {"bar": "missed, with an error in a change of 37% (45% among films), against a bar of 15% and 90% for predicting no change", "least_change_taken_as_resolved": "57%"}, "Tauc gap": {"bar": "missed, with an error in a change of 23%, against a bar of 9% and 39% for predicting no change", "least_change_taken_as_resolved": "26%"}, "mean bond length": {"bar": "missed, with an error in a change of 2.7% among films, against a bar of 2% and 22% for predicting no change", "least_change_taken_as_resolved": "4%"}, "mean coordination number": {"bar": "missed, with an error in a change of 13% (15% among films), against a bar of 10% and 69% for predicting no change", "least_change_taken_as_resolved": "17%"}}}, "caution": "Some of these results are doubtful; see the notes after them.", "atoms_in_the_cell": {"Al": 20, "B": 7, "N": 23, "O": 34, "Si": 14}, "density_g_per_cm3": 2.92, "youngs_modulus_gpa": 185.054, "mean_coordination": 4.049, "mean_bond_length_angstrom": 1.744, "formation_energy_ev_per_atom": -2.203, "static_dielectric_constant": 7.677, "refractive_index": 1.8, "tauc_gap_ev": 5.208, "bulk_modulus_gpa": 145.51, "shear_modulus_gpa": 71.835, "electronic_dielectric_constant": 3.174, "hse06_gap_between_levels_at_gamma_ev": 4.255, "failures": [], "structure_from_the_learned_potential": {"cubic_cell_side_angstrom": 10.217, "positions_angstrom": {"Al": [[7.041, 7.255, 8.498], [1.66, 7.753, 0.727], [10.054, 1.295, 8.261], [3.437, 2.031, 5.803], [8.284, 9.419, 3.256], [8.057, 0.847, 1.234], [9.152, 7.877, 0.978], [1.052, 9.873, 4.6], [9.782, 6.201, 6.441], [10.204, 1.806, 3.269], [7.703, 3.449, 2.937], [2.371, 4.754, 1.384], [1.39, 0.651, 0.703], [1.155, 6.971, 3.491], [8.743, 0.206, 5.83], [9.757, 4.26, 8.375], [5.975, 3.959, 5.718], [2.42, 2.87, 8.587], [4.389, 7.688, 7.763], [5.202, 10.003, 2.065]], "B": [[5.722, 8.407, 9.948], [0.745, 9.251, 7.399], [3.599, 2.134, 0.778], [3.444, 8.562, 3.819], [6.158, 4.386, 8.745], [0.294, 7.21, 8.635], [6.17, 1.322, 6.388]], "N": [[1.178, 5.436, 6.04], [9.566, 0.284, 4.068], [6.818, 8.948, 9.214], [8.892, 2.336, 2.039], [6.919, 6.492, 4.421], [2.78, 1.563, 9.946], [8.129, 5.101, 2.185], [4.914, 4.868, 4.459], [6.189, 4.462, 7.457], [10.199, 3.299, 4.421], [1.156, 10.198, 8.344], [8.897, 4.004, 9.911], [3.763, 3.563, 0.995], [2.86, 6.438, 0.747], [5.064, 8.568, 0.983], [2.086, 5.08, 3.424], [3.131, 1.658, 7.467], [2.063, 8.406, 4.07], [1.511, 1.243, 2.443], [9.765, 6.191, 4.34], [5.267, 7.089, 9.344], [6.294, 4.487, 10.127], [5.231, 5.856, 1.938]], "O": [[3.075, 3.886, 5.837], [3.672, 9.216, 8.214], [2.145, 9.345, 0.767], [9.026, 4.44, 6.732], [6.892, 0.138, 2.494], [2.686, 4.561, 8.346], [7.913, 8.828, 5.066], [9.318, 1.879, 6.506], [3.483, 6.542, 6.861], [8.614, 0.181, 7.972], [0.435, 7.253, 1.921], [6.119, 3.194, 2.31], [0.222, 9.609, 6.178], [0.937, 3.826, 1.058], [4.432, 7.596, 3.855], [5.933, 7.789, 6.802], [8.207, 7.032, 6.946], [8.227, 7.733, 2.565], [0.2, 7.807, 9.825], [4.133, 1.241, 1.769], [3.98, 9.854, 3.431], [8.046, 6.666, 10.111], [2.396, 0.856, 4.848], [0.644, 2.928, 8.254], [10.14, 5.955, 8.337], [7.579, 3.485, 4.812], [3.537, 2.624, 3.841], [7.122, 0.889, 5.587], [7.198, 1.253, 10.021], [5.263, 2.267, 5.827], [9.064, 9.618, 1.339], [6.061, 0.975, 7.706], [0.7, 7.857, 7.502], [10.126, 1.529, 10.182]], "Si": [[7.865, 5.099, 0.468], [2.618, 5.207, 6.881], [7.145, 7.567, 5.742], [0.708, 4.801, 4.532], [2.851, 0.367, 8.472], [5.316, 4.194, 1.334], [7.151, 0.299, 8.726], [4.488, 6.925, 0.749], [2.989, 1.144, 3.205], [5.359, 6.254, 3.626], [8.297, 6.302, 3.364], [9.025, 3.209, 5.647], [9.805, 3.017, 0.716], [3.405, 4.225, 4.215]]}}, "structure_relaxed_by_dft": {"cubic_cell_side_angstrom": 10.216, "positions_angstrom": {"Al": [[7.042, 7.249, 8.502], [1.649, 7.761, 0.733], [10.052, 1.291, 8.253], [3.435, 2.037, 5.803], [8.291, 9.417, 3.259], [8.051, 0.841, 1.232], [9.14, 7.879, 0.972], [1.046, 9.863, 4.614], [9.792, 6.206, 6.438], [10.202, 1.803, 3.265], [7.69, 3.444, 2.933], [2.36, 4.763, 1.377], [1.387, 0.657, 0.706], [1.16, 6.965, 3.488], [8.743, 0.199, 5.84], [9.749, 4.254, 8.368], [5.975, 3.96, 5.715], [2.416, 2.875, 8.584], [4.394, 7.692, 7.765], [5.199, 10.01, 2.077]], "B": [[5.73, 8.415, 9.958], [0.756, 9.237, 7.399], [3.588, 2.136, 0.78], [3.447, 8.567, 3.835], [6.154, 4.389, 8.743], [0.312, 7.193, 8.637], [6.172, 1.316, 6.384]], "N": [[1.188, 5.443, 6.033], [9.57, 0.282, 4.072], [6.839, 8.943, 9.233], [8.887, 2.332, 2.036], [6.921, 6.49, 4.42], [2.774, 1.568, 9.941], [8.126, 5.097, 2.184], [4.914, 4.871, 4.46], [6.197, 4.483, 7.451], [10.199, 3.293, 4.419], [1.161, 10.197, 8.33], [8.882, 3.995, 9.905], [3.747, 3.565, 1.003], [2.851, 6.444, 0.744], [5.063, 8.574, 0.996], [2.087, 5.075, 3.414], [3.152, 1.667, 7.473], [2.066, 8.403, 4.077], [1.515, 1.274, 2.433], [9.768, 6.185, 4.342], [5.268, 7.095, 9.347], [6.284, 4.486, 10.129], [5.216, 5.858, 1.941]], "O": [[3.071, 3.887, 5.833], [3.676, 9.217, 8.218], [2.135, 9.35, 0.779], [9.036, 4.444, 6.722], [6.893, 0.135, 2.499], [2.681, 4.566, 8.347], [7.915, 8.825, 5.068], [9.314, 1.877, 6.502], [3.495, 6.542, 6.862], [8.613, 0.175, 7.959], [0.426, 7.248, 1.925], [6.109, 3.194, 2.308], [0.21, 9.581, 6.181], [0.924, 3.84, 1.047], [4.45, 7.614, 3.857], [5.936, 7.799, 6.804], [8.212, 7.03, 6.95], [8.226, 7.736, 2.565], [0.196, 7.802, 9.823], [4.132, 1.238, 1.768], [3.979, 9.87, 3.448], [8.049, 6.66, 10.106], [2.378, 0.857, 4.858], [0.64, 2.924, 8.25], [10.143, 5.943, 8.334], [7.581, 3.49, 4.805], [3.546, 2.614, 3.855], [7.127, 0.886, 5.58], [7.199, 1.258, 10.017], [5.264, 2.268, 5.827], [9.066, 9.62, 1.339], [6.063, 0.959, 7.703], [0.736, 7.84, 7.506], [10.127, 1.523, 10.176]], "Si": [[7.856, 5.095, 0.47], [2.623, 5.209, 6.877], [7.145, 7.564, 5.743], [0.716, 4.791, 4.534], [2.853, 0.373, 8.468], [5.303, 4.195, 1.333], [7.154, 0.289, 8.729], [4.481, 6.933, 0.748], [2.983, 1.145, 3.21], [5.356, 6.258, 3.624], [8.299, 6.301, 3.363], [9.025, 3.209, 5.643], [9.798, 3.014, 0.71], [3.408, 4.223, 4.207]]}}, "notes_on_the_results": {"known_limit": "Over the 6 cells of amorphous Al₄₉Si₃₃B₁₈ oxynitride with 39% N, 7 of the 46 B atoms have only two neighbours. The learned potential's fast quench often leaves such atoms, so boron's coordination here, and the properties that depend on it, needn't be a real glass's."}, "run_times": ["melt and quench on the learned potential PET-MAD-S 1.6 (with VASP's single points, to correct its pressure), 6 runs (98 to 103 atoms): 6,692 to 10,998 s each on 4 vCPUs (AMD EPYC).", "r²SCAN+rVV10 relaxation in VASP, 6 runs (98 to 103 atoms): 268 to 531 s each on 16 vCPUs (AMD EPYC).", "r²SCAN response to a field in VASP, 4 runs (98 to 103 atoms): 541 to 1,052 s each on 16 vCPUs (AMD EPYC, Intel Xeon).", "r²SCAN+rVV10 force constants in VASP, 4 runs (98 to 103 atoms): 542 to 632 s each on 16 vCPUs (AMD EPYC).", "r²SCAN+rVV10 elastic constants in VASP, 6 runs (98 to 103 atoms): 479 to 754 s each on 16 vCPUs (AMD EPYC, Intel Xeon).", "HSE06 levels in VASP, 4 runs (98 to 103 atoms): 77 to 130 s each on 16 vCPUs (AMD EPYC, Intel Xeon).", "r²SCAN optical spectrum in VASP, 4 runs (98 to 103 atoms): 243 to 653 s each on 16 vCPUs (AMD EPYC)."]}